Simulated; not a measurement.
{"formula": "K3Ce(PO4)2", "space_group": "P2_1/m", "property": "phonon spectrum", "method": {"name": "harmonic phonons by finite displacements in r²SCAN+U", "program": "Our DFT code for the forces and phonopy 4.13 for the interpolation, with our own scripts for the force constants and sums", "known_error": "In our tests of r²SCAN, 11 of 136 crystals with a measured structure had an imaginary mode, and in 7 crystals whose lowest mode was at 20i to 73i cm⁻¹, VASP's lay within 9 cm⁻¹ of it."}, "notes": ["The force constants are from frozen waves at 8 distinct wavevectors, on a superlattice that is at least 11 Å across.", "The LO–TO splitting is from Born charges and ε∞ found by perturbation theory in our DFT code with PBEsol+U, on the crystal as relaxed in PBEsol+U, with a U of 4 eV on Ce, so the longitudinal modes and the highest frequency are less sure than the rest.", "The optical frequencies at Γ are without the shift of the longitudinal modes.", "The zone's boundary is listed only where a wave doubles the cell.", "The dispersion's lines are in the reciprocal axes of the conventional cell, and run from Γ up to the wave that doubles the primitive cell. A point with * is interpolated, which is least sure for the lowest branches, and can make a real mode imaginary. At ζ = 0 the longitudinal modes have their shift for that direction.", "A negative frequency is an imaginary one.", "Wavevectors q are in the reciprocal axes of the conventional cell.", "The remaining notes are on the crystal's structure and ground state.", "In our tests on UO₂, CeO₂ and CeF₃, the gap in r²SCAN+U was about 1 to 3 eV too narrow (against the measured gaps in Chen and Kaltsoyannis, J. Phys. Chem. C 126, 11426, 2022; Lukens et al., Chemical Science, 2023; and Itoh et al., Journal of Luminescence, 2009).", "r²SCAN+U can choose the wrong magnetic order, or give one to a crystal that really has none."], "caution": "Some of these results are doubtful; see the notes after them.", "structure": {"cell": {"a": 7.457, "b": 5.662, "c": 9.615, "beta": 90.85}, "sites": [["K", "2e", 0.0089, 0.25, 0.1907], ["K", "2e", 0.3, 0.25, 0.9165], ["K", "2e", 0.8615, 0.25, 0.5939], ["Ce", "2e", 0.5086, 0.25, 0.2912], ["P", "2e", 0.3006, 0.25, 0.5743], ["P", "2e", 0.7382, 0.25, 0.9145], ["O", "2e", 0.2148, 0.25, 0.4268], ["O", "2e", 0.5059, 0.25, 0.5572], ["O", "2e", 0.6809, 0.25, 0.0687], ["O", "2e", 0.9415, 0.25, 0.901], ["O", "4f", 0.2423, 0.0271, 0.6546], ["O", "4f", 0.3414, 0.5275, 0.1578]], "relaxed_in": "r²SCAN+U (U = 1 eV on Ce)", "starting_structure": "a measured one from the Crystallography Open Database"}, "values": {"has_imaginary_modes": true, "most_imaginary_frequency_cm-1": -46, "most_imaginary_at": "Γ", "highest_frequency_cm-1": 1123, "optical_frequencies_at_gamma_cm-1": [-46, 69, 77, 85, 96, 97, 97, 100, 106, 110, 114, 114, 120, 120, 126, 130, 134, 139, 141, 144, 148, 150, 154, 157, 161, 165, 166, 170, 171, 173, 175, 176, 178, 188, 193, 198, 198, 200, 205, 208, 213, 218, 221, 229, 232, 387, 399, 402, 403, 407, 415, 431, 447, 536, 539, 551, 552, 560, 561, 567, 572, 573, 579, 583, 600, 929, 930, 954, 958, 959, 961, 977, 1000, 1005, 1006, 1022, 1030, 1042, 1076, 1095, 1105], "highest_longitudinal_frequency_at_gamma_cm-1": 1122, "frequencies_at_zone_boundary_cm-1": {"q = (0, 0, 1/2)": [-42, 25, 47, 52, 67, 89, 92, 96, 97, 98, 102, 103, 110, 110, 117, 120, 121, 121, 125, 135, 137, 142, 144, 144, 145, 154, 160, 161, 162, 166, 168, 171, 176, 178, 179, 184, 188, 189, 197, 200, 202, 206, 211, 211, 215, 220, 266, 277, 388, 399, 404, 405, 408, 414, 430, 448, 536, 538, 551, 553, 561, 564, 568, 574, 579, 579, 585, 602, 929, 930, 954, 958, 959, 961, 978, 1005, 1006, 1021, 1031, 1038, 1078, 1095, 1098, 1103], "q = (1/2, 0, 0)": [-36, 41, 50, 70, 75, 81, 83, 90, 90, 94, 104, 110, 113, 116, 118, 118, 132, 132, 134, 137, 138, 140, 146, 149, 150, 154, 159, 159, 159, 161, 165, 173, 176, 176, 177, 181, 188, 191, 192, 194, 201, 206, 211, 220, 221, 224, 241, 258, 389, 399, 403, 405, 411, 412, 427, 451, 537, 545, 546, 550, 561, 561, 563, 573, 576, 576, 597, 601, 930, 930, 957, 958, 959, 961, 976, 999, 1005, 1006, 1027, 1051, 1054, 1068, 1116, 1122], "q = (1/2, 0, 1/2)": [-30, 48, 66, 68, 78, 79, 83, 84, 93, 95, 111, 114, 116, 120, 120, 121, 123, 124, 131, 134, 138, 142, 144, 150, 153, 157, 159, 160, 163, 163, 165, 168, 171, 175, 178, 181, 185, 192, 192, 201, 202, 205, 211, 220, 221, 230, 236, 254, 390, 402, 403, 406, 410, 413, 427, 452, 537, 544, 546, 550, 555, 563, 568, 575, 576, 576, 596, 597, 929, 930, 957, 958, 959, 959, 975, 1005, 1006, 1022, 1036, 1046, 1055, 1060, 1111, 1121], "q = (0, 1/2, 0)": [59, 59, 70, 70, 88, 88, 97, 97, 102, 102, 112, 112, 115, 115, 116, 116, 129, 129, 136, 136, 140, 140, 148, 148, 153, 153, 160, 160, 167, 167, 174, 174, 179, 179, 184, 184, 192, 192, 196, 196, 208, 208, 211, 211, 224, 224, 239, 239, 392, 392, 409, 409, 413, 413, 439, 439, 544, 544, 548, 548, 560, 560, 566, 566, 585, 585, 593, 593, 928, 928, 955, 955, 970, 970, 998, 998, 1018, 1018, 1030, 1030, 1081, 1081, 1097, 1097], "q = (0, 1/2, 1/2)": [66, 66, 74, 74, 82, 82, 93, 93, 102, 102, 107, 107, 109, 109, 121, 121, 128, 128, 135, 135, 139, 139, 145, 145, 152, 152, 161, 161, 171, 171, 173, 173, 174, 174, 184, 184, 189, 189, 199, 199, 205, 205, 216, 216, 230, 230, 239, 239, 393, 393, 407, 407, 415, 415, 437, 437, 544, 544, 546, 546, 559, 559, 568, 568, 589, 589, 589, 589, 928, 928, 955, 955, 969, 969, 997, 997, 1018, 1018, 1029, 1029, 1082, 1082, 1098, 1098], "q = (1/2, 1/2, 0)": [66, 66, 86, 86, 88, 88, 103, 103, 108, 108, 112, 112, 123, 123, 126, 126, 132, 132, 135, 135, 139, 139, 146, 146, 150, 150, 159, 159, 165, 165, 170, 170, 173, 173, 184, 184, 194, 194, 196, 196, 202, 202, 213, 213, 218, 218, 238, 238, 398, 398, 406, 406, 417, 417, 436, 436, 542, 542, 547, 547, 557, 557, 565, 565, 585, 585, 592, 592, 928, 928, 954, 954, 972, 972, 994, 994, 1025, 1025, 1036, 1036, 1071, 1071, 1097, 1097], "q = (1/2, 1/2, 1/2)": [71, 71, 86, 86, 89, 89, 90, 90, 109, 109, 111, 111, 117, 117, 127, 127, 132, 132, 134, 134, 143, 143, 145, 145, 149, 149, 154, 154, 162, 162, 172, 172, 182, 182, 184, 184, 186, 186, 197, 197, 207, 207, 212, 212, 220, 220, 241, 241, 398, 398, 407, 407, 418, 418, 436, 436, 542, 542, 547, 547, 556, 556, 568, 568, 587, 587, 589, 589, 928, 928, 954, 954, 971, 971, 994, 994, 1024, 1024, 1035, 1035, 1069, 1069, 1100, 1100]}, "dispersion_cm-1": {"(ζ, 0, 0)": {"ζ = 0": [-46, 0, 0, 0, 69, 77, 85, 96, 97, 97, 100, 106, 110, 114, 115, 120, 120, 126, 130, 134, 141, 142, 144, 148, 152, 154, 157, 161, 167, 170, 170, 171, 174, 175, 176, 184, 188, 197, 198, 198, 204, 205, 213, 218, 221, 225, 229, 272, 387, 399, 402, 403, 407, 415, 431, 447, 536, 544, 551, 552, 560, 561, 567, 572, 573, 579, 598, 600, 929, 930, 956, 958, 959, 961, 977, 1001, 1005, 1006, 1022, 1042, 1045, 1095, 1105, 1122], "ζ = 1/4*": [-42, 27, 31, 52, 75, 76, 79, 91, 96, 100, 105, 109, 110, 113, 113, 119, 123, 130, 135, 138, 138, 144, 146, 147, 150, 154, 158, 159, 165, 166, 167, 172, 173, 176, 177, 184, 188, 191, 193, 196, 205, 206, 212, 220, 221, 225, 232, 267, 388, 399, 401, 406, 408, 413, 428, 449, 536, 544, 550, 551, 560, 561, 564, 572, 574, 578, 598, 601, 929, 930, 956, 958, 959, 961, 976, 1000, 1005, 1006, 1024, 1045, 1050, 1081, 1111, 1122], "ζ = 1/2": [-36, 41, 50, 70, 75, 81, 83, 90, 90, 94, 104, 110, 113, 116, 118, 118, 132, 132, 134, 137, 138, 140, 146, 149, 150, 154, 159, 159, 159, 161, 165, 173, 176, 176, 177, 181, 188, 191, 192, 194, 201, 206, 211, 220, 221, 224, 241, 258, 389, 399, 403, 405, 411, 412, 427, 451, 537, 545, 546, 550, 561, 561, 563, 573, 576, 576, 597, 601, 930, 930, 957, 958, 959, 961, 976, 999, 1005, 1006, 1027, 1051, 1054, 1068, 1116, 1122]}, "(0, ζ, 0)": {"ζ = 0": [-28, 0, 0, 0, 69, 77, 85, 97, 97, 99, 105, 106, 110, 114, 120, 120, 121, 126, 130, 134, 139, 141, 145, 148, 150, 154, 157, 161, 165, 168, 170, 173, 175, 176, 178, 181, 188, 193, 198, 198, 200, 208, 211, 218, 221, 229, 232, 282, 388, 402, 402, 403, 407, 415, 431, 447, 539, 542, 551, 552, 560, 561, 567, 572, 577, 579, 583, 600, 929, 930, 954, 959, 961, 977, 982, 1000, 1006, 1022, 1030, 1042, 1076, 1084, 1095, 1105], "ζ = 1/4*": [29, 42, 56, 63, 78, 85, 89, 92, 99, 104, 107, 110, 111, 116, 119, 120, 124, 131, 134, 135, 136, 140, 144, 148, 151, 154, 155, 164, 165, 168, 173, 173, 176, 180, 183, 187, 190, 191, 197, 197, 202, 208, 210, 216, 217, 221, 229, 270, 391, 397, 402, 410, 411, 414, 431, 445, 539, 543, 550, 550, 560, 561, 564, 569, 583, 583, 586, 598, 928, 929, 953, 959, 968, 973, 990, 998, 1012, 1021, 1031, 1037, 1076, 1086, 1093, 1100], "ζ = 1/2": [59, 59, 70, 70, 88, 88, 97, 97, 102, 102, 112, 112, 115, 115, 116, 116, 129, 129, 136, 136, 140, 140, 148, 148, 153, 153, 160, 160, 167, 167, 174, 174, 179, 179, 184, 184, 192, 192, 196, 196, 208, 208, 211, 211, 224, 224, 239, 239, 392, 392, 409, 409, 413, 413, 439, 439, 544, 544, 548, 548, 560, 560, 566, 566, 585, 585, 593, 593, 928, 928, 955, 955, 970, 970, 998, 998, 1018, 1018, 1030, 1030, 1081, 1081, 1097, 1097]}, "(0, 0, ζ)": {"ζ = 0": [-46, 0, 0, 0, 69, 77, 85, 96, 97, 98, 100, 106, 110, 114, 115, 120, 120, 126, 130, 134, 139, 141, 144, 148, 154, 154, 157, 161, 165, 167, 170, 171, 175, 176, 178, 185, 188, 193, 198, 198, 205, 208, 213, 218, 221, 229, 230, 289, 387, 399, 403, 404, 407, 415, 431, 448, 536, 539, 551, 552, 561, 567, 568, 573, 577, 579, 585, 600, 929, 930, 954, 958, 959, 961, 977, 1005, 1006, 1022, 1029, 1042, 1075, 1092, 1096, 1105], "ζ = 1/4*": [-44, 16, 25, 51, 67, 72, 86, 94, 98, 99, 102, 107, 111, 114, 117, 120, 121, 124, 128, 135, 139, 142, 143, 145, 150, 154, 158, 160, 165, 168, 168, 170, 173, 176, 181, 182, 188, 192, 197, 200, 204, 207, 212, 212, 219, 220, 251, 285, 388, 399, 403, 404, 407, 414, 430, 448, 536, 538, 551, 552, 561, 565, 568, 574, 578, 579, 585, 601, 929, 930, 954, 958, 959, 961, 978, 1005, 1006, 1022, 1030, 1040, 1077, 1093, 1097, 1104], "ζ = 1/2": [-42, 25, 47, 52, 67, 89, 92, 96, 97, 98, 102, 103, 110, 110, 117, 120, 121, 121, 125, 135, 137, 142, 144, 144, 145, 154, 160, 161, 162, 166, 168, 171, 176, 178, 179, 184, 188, 189, 197, 200, 202, 206, 211, 211, 215, 220, 266, 277, 388, 399, 404, 405, 408, 414, 430, 448, 536, 538, 551, 553, 561, 564, 568, 574, 579, 579, 585, 602, 929, 930, 954, 958, 959, 961, 978, 1005, 1006, 1021, 1031, 1038, 1078, 1095, 1098, 1103]}}, "density_of_states": {"bin_width_cm-1": 100, "percent_of_modes": [10, 37, 10, 2, 7, 14, 0, 0, 0, 9, 9, 1], "percent_imaginary": 0.3}, "mean_frequency_cm-1": null, "zero_point_energy_meV_per_atom": null, "vibrational_entropy_J_per_K_mol_atoms": null, "isochoric_heat_capacity_J_per_K_mol_atoms": null}, "ground_state": {"method": "r²SCAN+U", "program": "our DFT code", "energy_above_hull_meV_per_atom": 0, "magnetic_order": "ferromagnetic", "kind_of_order_is_decided_in_this_method": false}, "notes_on_the_results": {"notes": ["There are imaginary modes at 4 of the 8 wavevectors that were calculated. The lowest calculated mode is 46i cm⁻¹ at Γ. It has 73% of its kinetic energy on O and 14% on Ce, and moves the atoms mostly along b. O moves furthest. So the crystal would distort at 0 K, unless zero-point motion prevents it. Heat can make such a structure stable, which harmonic phonons can't show.", "The sums over the modes don't count as values, since they need every mode to be real. With every imaginary mode, which is 0.3% of all, taken as a real one of the same size, the sums over the zone give a mean frequency of 397 cm⁻¹, a zero-point energy of 73.8 meV per atom, and at 298 K an entropy of 22.6 and a heat capacity of 18.2 J/(K·mol of atoms). The lowest gap in the spectrum runs from 292 to 387 cm⁻¹.", "The forces are those of its calculated ferromagnetic order at 0 K.", "The remaining notes are on the crystal's structure and ground state.", "The magnetic order is undecided, since the lowest states are too close to rank with confidence."]}, "run_times": {"this_property": ["Our DFT code, r²SCAN+U single point, 215 runs (spin-polarised): from 77 s (28 atoms, 96 k-points) to 18 min (56 atoms, 48 k-points) on 16 vCPUs (AMD EPYC), summing to 38 h.", "Our DFT code, PBEsol+U single point, 2 runs (28 atoms, 24 k-points, spin-polarised): 32 to 51 s each on 4 vCPUs (AMD EPYC).", "Our DFT code, PBEsol+U single point (28 atoms, 90 k-points, spin-polarised): 32 s on 16 vCPUs (AMD EPYC).", "Our DFT code, PBEsol+U search for the lowest filling of the orbitals (28 atoms, 8 k-points, spin-polarised, light settings): 1.7 min on 4 vCPUs (AMD EPYC).", "Our DFT code, PBEsol+U relaxation (28 atoms, 24 k-points, spin-polarised, 8 steps): 2.0 min on 16 vCPUs (AMD EPYC).", "Our DFT code, PBEsol+U single point with band energies, 2 runs (28 atoms, 90 k-points, spin-polarised): 34 s (bands at 35 k-points) and 46 s (bands at 74 k-points) on 16 vCPUs (AMD EPYC).", "Our DFT code, PBEsol+U DFPT permittivity and Born charges with their ground state (28 atoms, 24 k-points, spin-polarised): 4.1 min on 16 vCPUs (AMD EPYC).", "phonopy, phonon spectrum and thermal properties from given force constants (28 atoms): 9 s on 4 vCPUs (AMD EPYC).", "phonopy, phonon density of states from given force constants (28 atoms): 4 s on 4 vCPUs (AMD EPYC).", "phonopy, phonon dispersion from given force constants (28 atoms): 2 s on 4 vCPUs (AMD EPYC).", "Together these used 604 vCPU-hours."]}}